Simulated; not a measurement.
{"formula": "Sc4HfCo5", "space_group": "P4/mmm", "property": "magnetic ground state among collinear orders", "method": {"name": "r²SCAN", "program": "dft", "known_error": "On metals of V to Ni other than oxides and halides in our tests, it told rightly whether a magnet has a net moment or is an antiferromagnet in 82 of 96, made strong magnets' net moments 14% too large on average, and gave moments to 13 of 22 that have no magnetic order. Its competing phases and elements may have used any of our builds. Put on one zero, their energies agreed within 0.13 meV per atom in nine of ten, but about one magnetic run in fifty ended in another state."}, "notes": ["The moments are spins alone, and a site's is that within a sphere whose radius is about 0.4 of its atom's shortest bond.", "A label such as Sc1 counts that element's sites, in the structure's order.", "The values with spin–orbit coupling rest on a further run, with no atom moved and the spins started along c. All the others leave it out.", "The polarisation is averaged over about 0.1 eV.", "Moments that are too large can reverse the polarisation's sign, as they do in iron.", "r²SCAN puts the magnetic metals Cr, Fe and Co too low in energy beside many of their compounds, so one that has been made can seem unstable, most of all where that element is among its competing phases.", "In our tests r²SCAN made most magnetic metals' net moments too large, a few by over half. A weak moment can be several times too large, and even a large one may not be real."], "caution": "Some of these results are doubtful; see the notes after them.", "structure": {"cell": {"a": 3.144, "c": 15.736}, "sites": [["Sc", "2g", 0, 0, 0.2019], ["Sc", "2g", 0, 0, 0.4005], ["Hf", "1a", 0, 0, 0], ["Co", "1d", 0.5, 0.5, 0.5], ["Co", "2h", 0.5, 0.5, 0.096], ["Co", "2h", 0.5, 0.5, 0.2993]], "relaxed_in": "r²SCAN", "starting_structure": "a calculated one from the Open Quantum Materials Database"}, "values": {"magnetic_order": "ferromagnetic", "kind_of_order_is_decided_in_this_method": true, "net_moment_μB_per_formula_unit": 1.73, "magnetisation_T": 0.13, "site_moments_μB": {"Sc1": -0.34, "Sc2": -0.39, "Hf": -0.26, "Co1": 1.14, "Co2": 1.15, "Co3": 1.16}, "spin_polarisation_at_fermi_level_percent": 33, "with_spin_orbit": {"sizes_of_spin_moments_μB": {"Sc": 0.37, "Hf": 0.26, "Co": 1.15}, "net_spin_moment_μB_per_formula_unit": 1.72}, "without_it_on_the_same_k_points": {"sizes_of_spin_moments_μB": {"Sc": 0.37, "Hf": 0.26, "Co": 1.16}, "net_spin_moment_μB_per_formula_unit": 1.73}, "list_of_orders": [{"order": "parallel spins", "energy_meV_per_magnetic_atom": 0}, {"order": "spins opposed in all of the Co2–Co2 pairs at 3.02 Å, none of the Co1–Co1 pairs at 3.14 Å, none of the Co1–Co3 pairs at 3.16 Å and none of the Co2–Co3 pairs at 3.20 Å", "energy_meV_per_magnetic_atom": 9.0}, {"order": "spins opposed in none of the Co2–Co2 pairs at 3.02 Å, none of the Co1–Co1 pairs at 3.14 Å, all of the Co1–Co3 pairs at 3.16 Å and none of the Co2–Co3 pairs at 3.20 Å", "energy_meV_per_magnetic_atom": 10.6}]}, "ground_state": {"method": "r²SCAN", "program": "dft", "energy_above_hull_meV_per_atom": 5}, "notes_on_the_results": {"notes": ["By their coarse meshes of k-points, the list's energies can be several meV off.", "The opposed moments on Sc and Hf are too small to count in the order's name, and over 0.5 μB they would make it ferrimagnetic.", "This is the lowest state found from 25 collinear starts. The list's distances and energies, per Co, are from rougher runs with fewer k-points, on the structure relaxed from parallel spins. With the two compared states relaxed and with the full k-points, the best other state (spins opposed in none of the Co2–Co2 pairs at 3.02 Å, none of Co1–Co1 at 3.14 Å, all of Co1–Co3 at 3.16 Å and none of Co2–Co3 at 3.20 Å) lies 8.6 meV per Co higher. The list leaves out further states, from +23 up."]}}